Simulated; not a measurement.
{"formula": "Sc2W2C3", "space_group": "C2/m", "property": "electric field gradients and quadrupole couplings", "method": {"name": "r²SCAN", "program": "dft", "known_error": "In our tests on 74 crystals, 83 quadrupole couplings of various elements lay typically 10% from the measured ones, and within 25% four times in five, though small ones can be far off."}, "notes": ["The gradients are for atoms at rest. Vzz is the tensor's principal value of largest size. A coupling is the size of eQVzz/h, for the isotope's tabulated quadrupole moment Q (Stone, IAEA, INDC(NDS)-0833, 2021). A site's number counts its element's sites in the structure's order.", "Spin–orbit coupling is left out, which can move the gradients at and beside W. In our tests it moved some heavy elements' by next to nothing, and Bi's in Bi₂Se₃ by over half.", "We haven't compared a gradient at W with measurement, so the known error doesn't cover it."], "caution": "Some of these results are doubtful; see the notes after them.", "values": {"sites": {"Sc": {"Vzz_1e21_V_per_m2": -3.32, "asymmetry": 0.48, "Vzz_axis": "towards a neighbouring C", "isotope": "45Sc", "quadrupole_coupling_size_MHz": 17.7, "highest_NQR_line_MHz": 3.7}, "W": {"Vzz_1e21_V_per_m2": -30.2, "asymmetry": 0.4}, "C1": {"Vzz_1e21_V_per_m2": -2.59, "asymmetry": 0.3}, "C2": {"Vzz_1e21_V_per_m2": 1.09, "asymmetry": 0.34}}}, "structure": {"cell": {"a": 11.106, "b": 3.255, "c": 5.433, "beta": 111.76}, "sites": [["Sc", "4i", 0.3792, 0, 0.6881], ["W", "4i", 0.1426, 0, 0.8529], ["C", "2a", 0, 0, 0], ["C", "4i", 0.2703, 0, 0.255]], "relaxed_in": "r²SCAN", "starting_structure": "a guess, made by putting other elements into a structure that a learned potential had relaxed, and scaling its cell"}, "ground_state": {"method": "r²SCAN", "program": "dft", "energy_above_hull_meV_per_atom": 57, "magnetic_order": "none"}, "notes_on_the_results": {"notes": ["At W, C1 and C2, a coarser mesh of k-points may change the gradient by up to a quarter, or by 0.04 × 10²¹ V/m² where it is small.", "The remaining notes are on the crystal's structure and ground state.", "The crystal lies 57 meV per atom above another structure of this formula, one from OQMD in space group C2/m too but with its atoms arranged differently."]}, "run_times": {"this_property": ["r²SCAN single point with electric field gradients, 2 runs (7 atoms): 10 s (2,160 k-points) and 16 s (4,704 k-points) on 16 vCPUs (AMD EPYC)."]}}